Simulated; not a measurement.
{"formula": "Na2CeTbSe4", "space_group": "P2/m", "property": "relaxed structure and formation energy", "method": {"name": "r²SCAN+rVV10", "program": "our DFT code"}, "notes": ["A learned potential took the relaxation's first steps, and DFT finished it. No distortion of lower symmetry was looked for, except any that an order of spins or orbitals brings, so the crystal may be unstable against one.", "The hull is built from a list of measured and predicted phases of these elements, in the same method. Most of those were relaxed by a learned potential and then loosely by DFT, which in a few left the potential's cell as it was.", "A label such as Na1 counts that element's sites, in the structure's order.", "The formation energy is relative to bcc Na, fcc Ce, hcp Tb (taken without spin, though weak 5d moments would lower that metal by about 20 meV per atom in r²SCAN with 4f frozen) and trigonal Se.", "Our list of phases has no other structure of this formula, so none was compared.", "Tb is calculated as trivalent, with its 4f electrons held in the core, so their moment and levels are left out. Its PAW file is pslibrary's, regenerated with an added f projector that was set by agreement with VASP.", "Holding 4f in the core leaves false steps in formation energy from one lanthanide to the next. The energy above the hull mostly cancels these steps. r²SCAN leaves the 4f electron of trivalent Ce at the Fermi level, which can make an insulator a metal. A partly filled 4f shell has several states in r²SCAN, and a calculation can end in one that is up to 0.1 eV per atom above the lowest. A frozen 4f shell overstates the lanthanides' contraction. In our r²SCAN tests against measured cells, insulators' volumes were typically 2% too large with Pr or Nd and 1 to 2% too small with Dy to Tm, against 0.5% too large with Y, La or Lu.", "Beside the open 4f shell of trivalent Ce, Eu or Yb, the gap in r²SCAN+rVV10 usually opens at the 4f levels, and was 4 to 8 times too narrow in our tests on five oxides.", "r²SCAN+rVV10 can choose the wrong magnetic order, or give one to a crystal that really has none.", "The moment on Ce is the spin alone, without the orbital moment, which opposes the spin and is usually larger."], "caution": "Some of these results are doubtful; see the notes after them.", "values": {"formation_energy_eV_per_atom": -1.966, "energy_above_hull_meV_per_atom": 5, "band_gap_eV": 0.74, "gap_is_direct": true, "least_direct_gap_eV": 0.74, "density_g_per_cm3": 5.21, "volume_Å3_per_atom": 26.32, "magnetic_order_without_the_4f_moments_of_Tb": "ferromagnetic", "kind_of_order_is_decided_in_this_method": false, "net_moment_without_the_4f_moments_of_Tb_μB_per_formula_unit": 1.0, "dimensions_of_bonding": 3, "is_polar": false, "nearest_neighbours_Å": {"Tb–Se": 2.88, "Ce–Se": 2.96, "Na–Se": 2.99}, "neighbours": {"Na1": "6 Se (4 at 3.06 and 2 at 3.07 Å) [NaSe₆ octahedron, angles 87 to 93°]", "Na2": "6 Se (2 at 2.99 and 4 at 3.00 Å) [NaSe₆ octahedron, angles 87 to 93°]", "Ce": "6 Se at 2.96 Å [CeSe₆ octahedron, angles 86 to 94°]", "Tb": "6 Se (2 at 2.88 and 4 at 2.89 Å) [TbSe₆ octahedron, angles 87 to 93°]", "Se1": "1 Tb at 2.88 Å, 2 Ce at 2.96 Å and 3 Na (2 at 3.00 and 1 at 3.07 Å)", "Se2": "2 Tb at 2.89 Å, 1 Ce at 2.96 Å and 3 Na (1 at 2.99 and 2 at 3.06 Å)"}, "lowest_mixture_of_other_formulas": [{"formula": "NaCeSe2", "space_group": "R-3m", "share_of_atoms": 0.5, "formation_energy_eV_per_atom": -1.948, "structure_is_from": "the Materials Project"}, {"formula": "NaTbSe2", "space_group": "R-3m", "share_of_atoms": 0.5, "formation_energy_eV_per_atom": -1.994, "structure_is_from": "the Materials Project"}], "energy_above_that_mixture_meV_per_atom": 5}, "structure": {"cell": {"a": 7.298, "b": 4.208, "c": 7.274, "beta": 109.49}, "sites": [["Na", "1a", 0, 0, 0], ["Na", "1e", 0.5, 0.5, 0], ["Ce", "1f", 0, 0.5, 0.5], ["Tb", "1g", 0.5, 0, 0.5], ["Se", "2m", 0.2545, 0, 0.7388], ["Se", "2n", 0.2625, 0.5, 0.265]], "relaxed_in": "r²SCAN+rVV10", "before_relaxation": {"source": "a calculated one from the Alexandria database", "space_group": "P2/m", "cell": {"a": 7.335, "b": 4.233, "c": 7.401, "beta": 109.33}, "sites": [["Na", "1a", 0, 0, 0], ["Na", "1e", 0.5, 0.5, 0], ["Ce", "1f", 0, 0.5, 0.5], ["Tb", "1g", 0.5, 0, 0.5], ["Se", "2m", 0.2516, 0, 0.7345], ["Se", "2n", 0.262, 0.5, 0.2683]]}}, "notes_on_the_results": {"notes": ["Through its 6 Se, Na1 shares edges with 6 Na, 4 Ce and 2 Tb, and corners with 6 Tb. Through its 6 Se, Na2 shares edges with 6 Na, 2 Ce and 4 Tb, and corners with 6 Ce. Through its 6 Se, Ce shares edges with 6 Na, 2 Ce and 4 Tb, and corners with 6 Na. Through its 6 Se, Tb shares edges with 6 Na, 4 Ce and 2 Tb, and corners with 6 Na.", "The magnetic order is undecided, since the lowest states are too close to rank with confidence.", "The band gap is direct, at the zone-boundary point k = (0.5, 0.5, −0.5). Both edges of the gap belong to the majority spin. The valence bands are as high at the zone-boundary point k = (0.5, 0.5, 0), to within 0.01 eV. Here k is in the reciprocal axes of the conventional cell."], "on_the_method": {"known_error": "On compounds with a large volume per atom in our tests, it missed measured formation enthalpies by 0.06 eV per atom and volumes by 1.7% on average. Its competing phases and elements may have used any of our builds. Put on one zero, their energies agreed within 0.13 meV per atom in nine of ten, but about one magnetic run in fifty ended in another state."}}, "run_times": {"relaxation_and_ground_state": ["The learned potential PET-OMat, first guess at the structure, which DFT may not use (8 atoms): 7 s on 4 vCPUs (Intel Xeon).", "Our DFT code, r²SCAN+rVV10 single point, 12 runs (8 atoms, spin-polarised): from 31 s (60 k-points, light settings) to 80 s (72 k-points, light settings) on 4 vCPUs (Intel Xeon), summing to 9.9 min.", "Our DFT code, r²SCAN+rVV10 single point, 15 runs (spin-polarised): from 8 s (16 atoms, 36 k-points, light settings) to 74 s (32 atoms, 20 k-points, light settings) on 16 vCPUs, summing to 9.4 min.", "Our DFT code, r²SCAN+rVV10 relaxation (8 atoms, 96 k-points, spin-polarised, 6 steps): 90 s on 16 vCPUs (Intel Xeon).", "Our DFT code, r²SCAN+rVV10 single point (8 atoms, 54 k-points, light settings): 7 s on 4 vCPUs (Intel Xeon).", "Our DFT code, r²SCAN+rVV10 single point with band energies, 2 runs (8 atoms, 200 k-points, spin-polarised): 50 s (bands at 40 k-points) and 66 s (bands at 185 k-points) on 16 vCPUs (Intel Xeon).", "Together these used 4.1 vCPU-hours."]}}